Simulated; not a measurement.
{"formula": "Th6Mg23", "space_group": "Fm-3m", "property": "shifts of the vibrations at Γ with pressure", "method": {"name": "harmonic modes at Γ, from force constants by perturbation theory in r²SCAN, in cells with 2% less and more volume, with the shape and atoms relaxed", "program": "The DFT code, with our own scripts for the modes and their slopes", "known_error": "In our only test on a metal, Sb, the slope was nearly twice the measured one, while in 14 insulators without moments, half of 62 measured slopes, all under 10 cm⁻¹ per GPa, were met within 0.4."}, "notes": ["A Grüneisen parameter is −d ln ν/d ln V, and a slope is that times the frequency over the bulk modulus, both at zero pressure and 0 K.", "Under 50 cm⁻¹ neither a Grüneisen parameter nor a slope counts as a value, since a small error in the forces can change them much.", "In our tests, two codes' Grüneisen parameters differed by up to 0.15 for lines above 170 cm⁻¹, and mostly by up to 0.4 for those from 90 to 150, and none under 90 was compared. For a line near 90 cm⁻¹ that pressure softens fast, they were −5.9 and −4.4.", "In our tests on 20 non-magnetic metals in r²SCAN, 1.5 times the k-points along each axis changed the highest line's Grüneisen parameter by 3% or less in 18, and by 10 and 14% in the other two.", "The k-points can move a metal's low modes far: in our tests a denser mesh raised one by half in one metal, and made a large imaginary one real in another.", "The vibrations are calculated without spin–orbit coupling, which can shift them with such heavy atoms."], "caution": "Some of these results are doubtful; see the notes after them.", "values": {"highest_mode_slope_cm-1_per_GPa": 9.0, "highest_mode_gruneisen_parameter": 1.3, "least_gruneisen_parameter_of_modes_from_50_cm-1": 0.8, "modes": [{"frequency_cm-1": 29, "symmetry": "Eg", "allowed_in": "Raman", "gruneisen_parameter": null, "slope_cm-1_per_GPa": null, "kinetic_energy_and_motion": "Th 99%"}, {"frequency_cm-1": 59, "symmetry": "T1u", "allowed_in": "infrared", "gruneisen_parameter": 0.9, "slope_cm-1_per_GPa": 1.2, "kinetic_energy_and_motion": "Th 87%"}, {"frequency_cm-1": 66, "symmetry": "T2g", "allowed_in": "Raman", "gruneisen_parameter": 0.8, "slope_cm-1_per_GPa": 1.2, "kinetic_energy_and_motion": "Th 95%"}, {"frequency_cm-1": 75, "symmetry": "T1g", "allowed_in": "neither Raman nor infrared", "gruneisen_parameter": 1.0, "slope_cm-1_per_GPa": 1.6, "kinetic_energy_and_motion": "Th 99%"}, {"frequency_cm-1": 76, "symmetry": "A1g", "allowed_in": "Raman", "gruneisen_parameter": 0.9, "slope_cm-1_per_GPa": 1.5, "kinetic_energy_and_motion": "Th 100%"}, {"frequency_cm-1": 77, "symmetry": "T2u", "allowed_in": "neither Raman nor infrared", "gruneisen_parameter": 1.0, "slope_cm-1_per_GPa": 1.6, "kinetic_energy_and_motion": "Th 95%"}, {"frequency_cm-1": 100, "symmetry": "T1u", "allowed_in": "infrared", "gruneisen_parameter": 1.4, "slope_cm-1_per_GPa": 3.1, "kinetic_energy_and_motion": "Mg 69%, Th 31%"}, {"frequency_cm-1": 109, "symmetry": "T2u", "allowed_in": "neither Raman nor infrared", "gruneisen_parameter": 1.6, "slope_cm-1_per_GPa": 3.8, "kinetic_energy_and_motion": "Mg 96%"}, {"frequency_cm-1": 134, "symmetry": "T1u", "allowed_in": "infrared", "gruneisen_parameter": 1.5, "slope_cm-1_per_GPa": 4.4, "kinetic_energy_and_motion": "Mg 93%"}, {"frequency_cm-1": 137, "symmetry": "T2u", "allowed_in": "neither Raman nor infrared", "gruneisen_parameter": 1.2, "slope_cm-1_per_GPa": 3.6, "kinetic_energy_and_motion": "Mg 100%"}, {"frequency_cm-1": 142, "symmetry": "Eu", "allowed_in": "neither Raman nor infrared", "gruneisen_parameter": 1.2, "slope_cm-1_per_GPa": 3.7, "kinetic_energy_and_motion": "Mg 100%"}, {"frequency_cm-1": 152, "symmetry": "T1u", "allowed_in": "infrared", "gruneisen_parameter": 1.1, "slope_cm-1_per_GPa": 3.8, "kinetic_energy_and_motion": "Mg 98%"}, {"frequency_cm-1": 153, "symmetry": "T1g", "allowed_in": "neither Raman nor infrared", "gruneisen_parameter": 1.4, "slope_cm-1_per_GPa": 4.8, "kinetic_energy_and_motion": "Mg 100%"}, {"frequency_cm-1": 166, "symmetry": "T2g", "allowed_in": "Raman", "gruneisen_parameter": 1.6, "slope_cm-1_per_GPa": 5.6, "kinetic_energy_and_motion": "Mg 97%"}, {"frequency_cm-1": 167, "symmetry": "Eg", "allowed_in": "Raman", "gruneisen_parameter": 1.7, "slope_cm-1_per_GPa": 6.2, "kinetic_energy_and_motion": "Mg 99%"}, {"frequency_cm-1": 168, "symmetry": "Eu", "allowed_in": "neither Raman nor infrared", "gruneisen_parameter": 1.2, "slope_cm-1_per_GPa": 4.2, "kinetic_energy_and_motion": "Mg 100%"}, {"frequency_cm-1": 179, "symmetry": "T2g", "allowed_in": "Raman", "gruneisen_parameter": 1.19, "slope_cm-1_per_GPa": 4.6, "kinetic_energy_and_motion": "Mg 98%"}, {"frequency_cm-1": 179, "symmetry": "T1u", "allowed_in": "infrared", "gruneisen_parameter": 1.28, "slope_cm-1_per_GPa": 4.9, "kinetic_energy_and_motion": "Mg 98%"}, {"frequency_cm-1": 193, "symmetry": "T2g", "allowed_in": "Raman", "gruneisen_parameter": 1.44, "slope_cm-1_per_GPa": 6.0, "kinetic_energy_and_motion": "Mg 100%"}, {"frequency_cm-1": 198, "symmetry": "T1u", "allowed_in": "infrared", "gruneisen_parameter": 1.39, "slope_cm-1_per_GPa": 5.9, "kinetic_energy_and_motion": "Mg 100%"}, {"frequency_cm-1": 204, "symmetry": "A2u", "allowed_in": "neither Raman nor infrared", "gruneisen_parameter": 1.35, "slope_cm-1_per_GPa": 5.9, "kinetic_energy_and_motion": "Mg 100%"}, {"frequency_cm-1": 210, "symmetry": "A1g", "allowed_in": "Raman", "gruneisen_parameter": 1.51, "slope_cm-1_per_GPa": 6.8, "kinetic_energy_and_motion": "Mg 100%"}, {"frequency_cm-1": 220, "symmetry": "T1u", "allowed_in": "infrared", "gruneisen_parameter": 1.41, "slope_cm-1_per_GPa": 6.7, "kinetic_energy_and_motion": "Mg 100%"}, {"frequency_cm-1": 221, "symmetry": "T2u", "allowed_in": "neither Raman nor infrared", "gruneisen_parameter": 1.54, "slope_cm-1_per_GPa": 7.3, "kinetic_energy_and_motion": "Mg 100%"}, {"frequency_cm-1": 224, "symmetry": "T1g", "allowed_in": "neither Raman nor infrared", "gruneisen_parameter": 1.12, "slope_cm-1_per_GPa": 5.4, "kinetic_energy_and_motion": "Mg 99%"}, {"frequency_cm-1": 232, "symmetry": "A2u", "allowed_in": "neither Raman nor infrared", "gruneisen_parameter": 1.64, "slope_cm-1_per_GPa": 8.2, "kinetic_energy_and_motion": "Mg 100%"}, {"frequency_cm-1": 233, "symmetry": "A1g", "allowed_in": "Raman", "gruneisen_parameter": 1.65, "slope_cm-1_per_GPa": 8.3, "kinetic_energy_and_motion": "Mg 100%"}, {"frequency_cm-1": 241, "symmetry": "Eg", "allowed_in": "Raman", "gruneisen_parameter": 1.27, "slope_cm-1_per_GPa": 6.6, "kinetic_energy_and_motion": "Mg 100%"}, {"frequency_cm-1": 253, "symmetry": "T2g", "allowed_in": "Raman", "gruneisen_parameter": 1.4, "slope_cm-1_per_GPa": 7.6, "kinetic_energy_and_motion": "Mg 100%"}, {"frequency_cm-1": 265, "symmetry": "T2u", "allowed_in": "neither Raman nor infrared", "gruneisen_parameter": 1.21, "slope_cm-1_per_GPa": 6.9, "kinetic_energy_and_motion": "Mg 100%"}, {"frequency_cm-1": 268, "symmetry": "T1u", "allowed_in": "infrared", "gruneisen_parameter": 1.48, "slope_cm-1_per_GPa": 8.6, "kinetic_energy_and_motion": "Mg 100%"}, {"frequency_cm-1": 269, "symmetry": "A2u", "allowed_in": "neither Raman nor infrared", "gruneisen_parameter": 1.2, "slope_cm-1_per_GPa": 6.9, "kinetic_energy_and_motion": "Mg 100%"}, {"frequency_cm-1": 316, "symmetry": "T1u", "allowed_in": "infrared", "gruneisen_parameter": 1.31, "slope_cm-1_per_GPa": 8.9, "kinetic_energy_and_motion": "Mg 100%"}, {"frequency_cm-1": 322, "symmetry": "Eu", "allowed_in": "neither Raman nor infrared", "gruneisen_parameter": 1.3, "slope_cm-1_per_GPa": 9.0, "kinetic_energy_and_motion": "Mg 100%"}], "bulk_modulus_GPa": 46}, "structure": {"cell": {"a": 14.291}, "sites": [["Th", "24e", 0.3142, 0, 0], ["Mg", "4a", 0, 0, 0], ["Mg", "24d", 0, 0.25, 0.25], ["Mg", "32f", 0.1199, 0.1199, 0.1199], ["Mg", "32f", 0.3292, 0.3292, 0.3292]], "relaxed_in": "r²SCAN", "starting_structure": "a calculated one from the Materials Project"}, "ground_state": {"method": "r²SCAN", "program": "dft", "energy_above_hull_meV_per_atom": 0, "magnetic_order": "none"}, "notes_on_the_results": {"notes": ["If it's really a metal, free electrons largely hide the infrared lines.", "A separate calculation of its harmonic spectrum, by frozen waves, found no imaginary mode at its own wavevectors."]}, "run_times": {"this_property": ["r²SCAN relaxation in a fixed cell, 3 runs (29 atoms, 5×5×5 k-mesh, 3 steps): 25 to 43 s each on 16 vCPUs (Intel Xeon), summing to 96 s.", "r²SCAN DFPT Γ-point phonons with their ground state, 3 runs (29 atoms, 5×5×5 k-mesh): 77 to 94 min each on 16 vCPUs (Intel Xeon), summing to 4.3 h.", "Together these used 69 vCPU-hours."]}}